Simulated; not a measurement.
{"material": "amorphous SiO₂/largely crystalline HfO₂ with an oxide layer of 75% Sr and 25% Ho", "family": "dipole layers between amorphous silica and largely crystalline hafnia", "design": {"dopant": "Sr", "codopant": "Ho", "share": 25}, "added_cations_1e14_per_cm2": {"Ho": 1.81, "Sr": 5.44}, "method": "Learned potentials made this structure. NEP89 quenched the two films, and PET-MAD relaxed them, and then, with every mass set to 25 u, melted the middle of the stack at 5000 K, held it at 3200 K for 4.5 ps, cooled it to 1400 K in 9 ps and then to 100 K, and relaxed it. r²SCAN in our DFT code at 500 eV (PAW, Γ point, dipole correction) then relaxed it for up to 12 steps, towards 0.12 eV/Å. Atoms tagged 0 stayed where the potentials put them, and those tagged 2 moved as one body. The undoped stacks' and crystalline oxides' values were calculated beforehand in our DFT code, with the same PAW files. A threshold shift is the vacuum step of a blank, which is the same stack with a layer of HfO₂, less this stack's. The learned potential is poor for open 4f shells, so it melted Y in place of Ho, and only the DFT relaxation tells the two apart. There Ho is trivalent, with its 4f electrons held in the core, so their levels are left out of the gap.", "check_against_measurements": "This method missed its check: for six elements, differences between mean shifts were 0.32 V off, where 0.25 was allowed and predicting no change gives 0.44. That supports a large change's direction, and not its size. The other quantities are unchecked. No measured shift was compared for Ho. Measured with Sr alone, in other stacks: the most negative of five caps of unknown dose (Kirsch et al., Applied Physics Letters, 2008), whose shifts were 0.25 to 0.6 V in size (Sivasubramani et al., VLSI Symposium 2007).", "limits": "There is no silicon channel, gate metal or fixed charge, and the layer was put at the interface by hand. The potentials have no explicit long-range electrostatics. PET-MAD's energies favour large dipoles more than r²SCAN's do, so it probably exaggerates differences between layers. The slab's free faces can set its gap. The melt's height is fixed by an assumed volume for each oxide, which the added thickness mostly repeats.", "note": "This is one small glass. Its step scatters from glass to glass by 0.6 to 1.2 V, depending on the layer, so only the mean of many is a prediction. A state's shares are as our DFT code divides it among the atoms, and another division would give other shares.", "caution": "Some of these results are doubtful; see the notes after them.", "zero_of_the_shifts": "The blank only adds HfO₂ to HfO₂, which should shift nothing, yet its vacuum step lies 0.26 ± 0.05 V from that of the stack with no layer, for an unknown cause. So the zero of these shifts is unsure by about that much, and those from the blank were mostly more negative than the measured ones.", "threshold_shift_of_all_cells_V": {"mean": -0.954, "standard_error": 0.081, "cells": 128, "mean_from_the_stack_with_no_layer": -0.689}, "r2SCAN": {"vacuum_step_hafnia_less_silica_eV": -1.303, "slab_gap_eV": 3.796, "highest_filled_state_shares": {"O": 0.94, "Si": 0.04, "Hf": 0.0, "Sr": 0.01, "Ho": 0.0}, "lowest_empty_state_shares": {"O": 0.42, "Si": 0.0, "Hf": 0.57, "Sr": 0.01, "Ho": 0.0}, "threshold_shift_V": -0.316, "largest_force_left_eV_per_angstrom": 0.119, "dopants": {"Ho": {"effective_coordination_number": 4.45, "oxygen_bond_angstrom": 2.223, "share_of_its_oxygens_on_Si": 0.8, "share_of_its_oxygens_on_Hf": 0.2}, "Sr": {"effective_coordination_number": 5.74, "oxygen_bond_angstrom": 2.526, "share_of_its_oxygens_on_Si": 0.62, "share_of_its_oxygens_on_Hf": 0.45}}, "Si_O_Si_bridges": 40, "oxygens_on_one_Si": 16, "O_O_bonds": 0}, "structure_from_the_learned_potentials": {"cell_angstrom": [10.5, 10.5, 29.0], "elements": "O O O O O O Si Si O Si Si O Si Si O O O Si O O O O O Si O Si O O O O O O Si O O Si Si Si O Si O O O O Si O O O Si O O Si Si Si O Si O O O Si O Si O O O Si O O O Si O O O Hf O Hf O O Hf O O O O O Hf Hf O O O O O O Hf O Hf O O O O Hf O O O O O O Hf Hf Hf Hf O O Hf O O O Hf Hf O O O Hf O O O Hf Hf Hf O Hf O O O Hf Hf O O Hf O O O O O Hf O Sr Sr Ho O Sr Ho Sr O O O O O O O Sr Sr", "tags": "01001011010111000000111110000110010111011001010100001110001000111111111121122112221212221211211211112221111212112222212221212222212112111211211111111111111111111", "positions_angstrom": [[6.141, 8.973, 7.313], [1.908, 3.995, 13.287], [9.391, 1.949, 9.072], [10.166, 5.298, 6.266], [0.729, 7.624, 9.834], [6.963, 2.756, 8.425], [8.332, 3.195, 9.18], [0.79, 9.917, 12.851], [1.742, 6.793, 5.494], [4.476, 8.49, 10.455], [8.683, 5.002, 6.873], [8.775, 0.411, 11.159], [7.518, 3.22, 12.288], [3.537, 9.088, 13.22], [5.403, 3.307, 6.467], [3.148, 7.397, 7.671], [1.824, 9.548, 7.996], [3.17, 6.574, 6.267], [3.683, 3.306, 8.445], [4.172, 9.455, 9.062], [4.37, 6.902, 10.102], [8.756, 2.318, 12.955], [9.183, 6.684, 11.514], [3.714, 3.348, 10.091], [3.314, 8.671, 11.645], [0.199, 6.823, 6.017], [8.494, 9.266, 6.589], [4.538, 7.1, 5.538], [6.724, 8.22, 5.017], [3.825, 1.94, 10.829], [3.829, 5.574, 12.658], [7.877, 6.436, 6.651], [0.592, 8.653, 8.583], [2.434, 4.15, 10.756], [10.077, 9.801, 9.066], [9.056, 0.417, 9.56], [0.205, 7.242, 11.317], [8.835, 1.474, 16.806], [7.638, 0.006, 8.827], [7.694, 6.232, 12.021], [4.247, 0.047, 13.196], [3.407, 5.007, 6.518], [8.854, 4.558, 8.446], [1.263, 6.195, 11.935], [5.357, 8.448, 5.956], [6.136, 2.632, 12.777], [4.016, 9.436, 6.298], [0.415, 5.695, 14.802], [8.147, 7.855, 5.807], [7.968, 3.675, 6.187], [6.979, 1.038, 6.479], [7.304, 10.127, 7.3], [1.601, 4.606, 14.835], [5.412, 5.691, 9.942], [7.003, 6.987, 13.27], [4.506, 4.257, 7.434], [0.11, 7.644, 7.419], [5.345, 5.358, 8.347], [7.895, 4.735, 12.758], [3.329, 9.028, 7.746], [9.567, 7.525, 5.039], [6.842, 2.643, 6.815], [7.836, 3.249, 10.698], [7.364, 0.005, 13.341], [0.917, 3.345, 15.619], [8.69, 0.676, 12.807], [4.986, 4.256, 10.551], [5.874, 8.917, 10.999], [6.826, 6.043, 10.655], [2.421, 5.082, 12.095], [0.166, 8.63, 12.125], [9.936, 10.471, 13.618], [10.348, 3.684, 23.981], [3.447, 9.332, 18.881], [10.222, 0.862, 16.246], [10.346, 10.374, 22.456], [5.096, 9.256, 22.168], [3.334, 5.352, 20.241], [4.977, 6.546, 19.878], [5.095, 6.534, 21.969], [5.097, 4.004, 22.159], [6.844, 3.685, 23.978], [3.434, 2.499, 19.798], [8.596, 9.26, 22.163], [5.286, 1.772, 19.623], [6.846, 5.123, 22.449], [10.348, 6.49, 23.921], [10.344, 1.241, 23.932], [6.893, 0.221, 20.217], [1.595, 9.254, 22.164], [10.459, 7.816, 19.855], [3.326, 7.851, 20.232], [1.595, 7.782, 23.552], [6.711, 9.499, 16.347], [1.54, 1.582, 16.443], [8.597, 4.009, 22.167], [8.488, 0.45, 18.082], [3.036, 1.568, 15.2], [8.664, 5.311, 18.314], [6.733, 9.544, 18.253], [5.104, 1.283, 21.972], [8.596, 6.537, 21.966], [3.343, 8.93, 23.983], [8.238, 8.325, 18.851], [1.78, 0.192, 18.112], [3.117, 0.025, 20.382], [6.79, 4.265, 17.746], [1.596, 2.535, 23.557], [8.683, 6.645, 19.844], [5.095, 7.784, 23.555], [7.107, 2.842, 19.729], [6.686, 4.826, 15.869], [10.348, 5.121, 22.449], [3.346, 6.488, 23.925], [1.6, 6.532, 21.967], [10.344, 8.932, 23.98], [3.346, 10.369, 22.454], [10.426, 9.207, 18.392], [6.845, 6.491, 23.924], [6.846, 8.933, 23.981], [8.597, 1.289, 21.972], [1.654, 1.506, 19.831], [1.598, 4.002, 22.163], [1.406, 2.733, 18.108], [3.347, 3.682, 23.98], [3.347, 5.12, 22.45], [8.595, 7.787, 23.551], [5.098, 2.537, 23.554], [3.348, 1.24, 23.924], [8.604, 1.531, 19.928], [1.592, 1.282, 21.974], [3.001, 5.206, 15.445], [1.326, 5.487, 18.198], [6.846, 10.375, 22.456], [10.39, 4.149, 18.645], [10.349, 0.124, 20.154], [6.862, 5.831, 20.351], [8.596, 2.536, 23.558], [1.949, 9.301, 13.857], [10.359, 5.351, 20.335], [6.85, 1.242, 23.932], [4.94, 0.219, 18.346], [5.445, 2.778, 17.814], [1.665, 6.69, 19.803], [5.326, 5.497, 18.215], [1.614, 7.518, 15.778], [8.298, 8.677, 14.784], [2.95, 1.823, 12.872], [10.326, 2.687, 20.064], [5.935, 0.675, 11.11], [5.077, 6.045, 14.285], [3.386, 4.169, 17.829], [10.087, 8.555, 16.624], [1.87, 8.176, 18.19], [1.39, 0.667, 12.09], [9.023, 2.914, 17.609], [7.791, 1.838, 15.697], [4.126, 8.005, 14.274], [5.259, 8.21, 18.711], [8.92, 4.104, 14.972], [5.69, 0.92, 15.082]]}, "structure_after_r2SCAN": {"cell_angstrom": [10.5, 10.5, 29.0], "elements": "O O O O O O Si Si O Si Si O Si Si O O O Si O O O O O Si O Si O O O O O O Si O O Si Si Si O Si O O O O Si O O O Si O O Si Si Si O Si O O O Si O Si O O O Si O O O Si O O O Hf O Hf O O Hf O O O O O Hf Hf O O O O O O Hf O Hf O O O O Hf O O O O O O Hf Hf Hf Hf O O Hf O O O Hf Hf O O O Hf O O O Hf Hf Hf O Hf O O O Hf Hf O O Hf O O O O O Hf O Sr Sr Ho O Sr Ho Sr O O O O O O O Sr Sr", "tags": "01001011010111000000111110000110010111011001010100001110001000111111111121122112221212221211211211112221111212112222212221212222212112111211211111111111111111111", "positions_angstrom": [[6.141, 8.973, 7.313], [2.029, 4.272, 13.285], [9.391, 1.949, 9.072], [10.166, 5.298, 6.266], [0.812, 7.657, 9.814], [6.963, 2.756, 8.425], [8.339, 3.195, 9.167], [0.871, 10.096, 12.806], [1.742, 6.793, 5.494], [4.547, 8.567, 10.452], [8.683, 5.002, 6.873], [8.819, 0.451, 11.152], [7.635, 3.365, 12.268], [3.644, 9.36, 13.2], [5.403, 3.307, 6.467], [3.148, 7.397, 7.671], [1.824, 9.548, 7.996], [3.17, 6.574, 6.267], [3.683, 3.306, 8.445], [4.172, 9.455, 9.062], [4.434, 6.975, 10.098], [8.908, 2.474, 12.863], [9.269, 6.865, 11.471], [3.812, 3.398, 10.08], [3.43, 8.819, 11.666], [0.199, 6.823, 6.017], [8.494, 9.266, 6.589], [4.538, 7.1, 5.538], [6.724, 8.22, 5.017], [3.933, 1.998, 10.815], [3.983, 5.797, 12.585], [7.877, 6.436, 6.651], [0.592, 8.653, 8.583], [2.565, 4.201, 10.81], [10.077, 9.801, 9.066], [9.059, 0.42, 9.55], [0.307, 7.368, 11.312], [8.939, 2.107, 16.664], [7.638, 0.006, 8.827], [7.774, 6.397, 11.93], [4.302, 0.34, 13.138], [3.407, 5.007, 6.518], [8.854, 4.558, 8.446], [1.386, 6.323, 11.864], [5.357, 8.448, 5.956], [6.252, 2.834, 12.811], [4.016, 9.436, 6.298], [0.54, 6.203, 14.596], [8.147, 7.855, 5.807], [7.968, 3.675, 6.187], [6.979, 1.038, 6.479], [7.304, 10.127, 7.3], [1.677, 5.068, 14.72], [5.471, 5.759, 9.922], [7.086, 7.152, 13.176], [4.506, 4.257, 7.434], [0.11, 7.644, 7.419], [5.345, 5.358, 8.347], [8.029, 4.899, 12.638], [3.329, 9.028, 7.746], [9.567, 7.525, 5.039], [6.842, 2.643, 6.815], [7.837, 3.298, 10.669], [7.44, 0.246, 13.344], [0.893, 3.906, 15.549], [8.789, 0.839, 12.77], [5.077, 4.316, 10.54], [5.957, 9.007, 10.96], [6.907, 6.15, 10.572], [2.578, 5.266, 12.054], [0.332, 8.77, 12.088], [10.006, 10.593, 13.585], [10.471, 4.485, 23.785], [3.557, 10.079, 18.706], [10.312, 1.411, 16.15], [10.469, 11.175, 22.259], [5.219, 10.057, 21.972], [3.444, 6.122, 20.044], [5.083, 7.31, 19.693], [5.218, 7.335, 21.773], [5.22, 4.805, 21.963], [6.967, 4.486, 23.782], [3.556, 3.252, 19.654], [8.719, 10.06, 21.967], [5.397, 2.497, 19.464], [6.969, 5.924, 22.253], [10.472, 7.291, 23.725], [10.467, 2.042, 23.736], [7.001, 1.001, 20.049], [1.718, 10.055, 21.968], [10.56, 8.572, 19.674], [3.427, 8.616, 20.062], [1.718, 8.583, 23.356], [6.848, 10.111, 16.234], [1.613, 2.184, 16.329], [8.72, 4.81, 21.97], [8.578, 1.115, 17.946], [3.036, 2.007, 15.043], [8.799, 6.008, 18.106], [6.835, 10.269, 18.119], [5.227, 2.084, 21.775], [8.719, 7.338, 21.77], [3.466, 9.731, 23.787], [8.312, 9.029, 18.714], [1.876, 0.897, 17.989], [3.276, 0.798, 20.194], [6.871, 5.025, 17.672], [1.719, 3.336, 23.361], [8.808, 7.362, 19.648], [5.218, 8.584, 23.359], [7.222, 3.607, 19.551], [6.81, 5.47, 15.756], [10.471, 5.922, 22.253], [3.47, 7.289, 23.728], [1.724, 7.332, 21.77], [10.467, 9.732, 23.784], [3.469, 11.169, 22.258], [10.512, 9.932, 18.193], [6.968, 7.292, 23.728], [6.969, 9.733, 23.785], [8.72, 2.09, 21.776], [1.772, 2.258, 19.668], [1.721, 4.803, 21.966], [1.538, 3.439, 17.957], [3.47, 4.483, 23.784], [3.47, 5.921, 22.254], [8.718, 8.588, 23.355], [5.221, 3.338, 23.358], [3.472, 2.041, 23.728], [8.74, 2.308, 19.726], [1.715, 2.083, 21.778], [3.076, 5.639, 15.346], [1.437, 6.234, 17.978], [6.969, 11.176, 22.26], [10.525, 4.869, 18.45], [10.455, 0.9, 19.976], [6.976, 6.54, 20.13], [8.72, 3.337, 23.362], [2.064, 9.575, 13.818], [10.499, 6.108, 20.128], [6.974, 2.043, 23.736], [5.059, 0.967, 18.144], [5.542, 3.538, 17.688], [1.772, 7.455, 19.606], [5.402, 6.285, 18.006], [1.713, 7.941, 15.774], [8.29, 8.928, 14.79], [2.928, 2.064, 12.768], [10.453, 3.471, 19.923], [6.012, 0.775, 11.173], [5.161, 6.396, 14.237], [3.495, 4.869, 17.742], [10.159, 9.079, 16.528], [1.982, 8.912, 18.028], [1.402, 0.861, 12.017], [9.174, 3.517, 17.508], [7.897, 2.484, 15.56], [4.271, 8.342, 14.291], [5.358, 8.965, 18.565], [9.004, 4.697, 14.866], [5.818, 1.424, 14.926]]}, "notes_on_the_results": {"known_limit": "Where our DFT code holds a lanthanide's 4f shell in the core, it uses pslibrary's PAW files with an added f projector. That projector was set by agreement with VASP, so a repeat in VASP isn't wholly independent. "}, "run_times": ["melt and quench of 2 cells with the learned potential PET-MAD, 64 runs (161 atoms): 2,515 to 6,656 s each on 4 vCPUs (AMD EPYC, Intel Xeon).", "r²SCAN relaxation in our DFT code, 128 runs (161 atoms): 128 to 1,848 s each on 16 vCPUs (AMD EPYC, Intel Xeon).", "HSE06 single point in our DFT code, 4 runs (161 atoms): 502 to 836 s each on 16 vCPUs (AMD EPYC, Intel Xeon)."]}